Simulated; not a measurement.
{"formula": "Sc3Co6Si2", "space_group": "Im-3m", "property": "relaxed structure and formation energy", "method": {"name": "r²SCAN", "program": "dft", "known_error": "On magnetic metals in our tests, it missed measured formation enthalpies by 0.08 eV per atom and volumes by 2% on average. Its competing phases and elements may have used any of our builds. Put on one zero, their energies agreed within 0.13 meV per atom in nine of ten, but about one magnetic run in fifty ended in another state."}, "notes": ["A learned potential took the relaxation's first steps, and DFT finished it. No distortion of lower symmetry was looked for, except any that an order of spins or orbitals brings, so the crystal may be unstable against one.", "The hull is built from a list of measured and predicted phases of these elements, in the same method. Most of those were relaxed by a learned potential and then loosely by DFT, which in a few left the potential's cell as it was.", "In our tests the cohesive energies of 22 transition metals missed by 0.4 eV per atom on average, and a compound carries its elements' errors in proportion.", "The states at the Fermi level are averaged over about 0.1 eV.", "The formation energy is relative to hcp Sc (ferromagnetic in r²SCAN, unlike the real metal; the moments lower that metal by about 40 meV per Sc atom), ferromagnetic fcc Co (lower in r²SCAN than its usual form) and diamond Si.", "Our list of phases has no other structure of this formula, so none was compared.", "r²SCAN puts the magnetic metals Cr, Fe and Co too low in energy beside many of their compounds, so one that has been made can seem unstable, most of all where that element is among its competing phases. In our tests, the formation energies of CoSb, Co₂P, Zr₂Co, HfCo₂, FeGe, FeSi and Cr₃Si lay about 0.1 to 0.2 eV per atom above measured ones, but those of Pt's alloys with Cr or Fe (CrPt₃, FePt, FePt₃ and Fe₃Pt) lay about as far below.", "r²SCAN can give a metal moments that are too large, or that the real one lacks, and can choose the wrong order."], "structure": {"cell": {"a": 8.443}, "sites": [["Sc", "12e", 0.2839, 0, 0], ["Co", "24h", 0, 0.3378, 0.3378], ["Si", "8c", 0.25, 0.25, 0.25]], "relaxed_in": "r²SCAN", "before_relaxation": {"source": "a calculated one from the Alexandria database", "space_group": "Im-3m", "cell": {"a": 8.406}, "sites": [["Sc", "12e", 0.2845, 0, 0], ["Co", "24h", 0, 0.3428, 0.3428], ["Si", "8c", 0.25, 0.25, 0.25]]}}, "values": {"formation_energy_eV_per_atom": -0.484, "energy_above_hull_meV_per_atom": 20, "cohesive_energy_eV_per_atom": 5.01, "band_gap_eV": 0.0, "states_at_fermi_level_per_eV_per_atom": 0.57, "unenhanced_sommerfeld_coefficient_mJ_per_K2_per_mol_of_atoms": 1.34, "density_g_per_cm3": 6.01, "volume_Å3_per_atom": 13.68, "magnetic_order": "ferromagnetic", "kind_of_order_is_decided_in_this_method": true, "net_moment_μB_per_formula_unit": 6.55, "dimensions_of_bonding": 3, "is_polar": false, "nearest_neighbours_Å": {"Co–Si": 2.36, "Sc–Co": 2.66}, "neighbours": {"Sc": "8 Co (4 at 2.66 and 4 at 2.89 Å), 4 Si at 3.00 Å and 4 Sc at 3.39 Å", "Co": "2 Si at 2.36 Å, 6 Co (4 at 2.44 and 2 at 2.74 Å) and 4 Sc (2 at 2.66 and 2 at 2.89 Å)", "Si": "6 Co at 2.36 Å and 6 Sc at 3.00 Å [icosahedron]"}, "lowest_mixture_of_other_formulas": [{"formula": "Sc6Co16Si7", "space_group": "Fm-3m", "share_of_atoms": 0.479, "formation_energy_eV_per_atom": -0.541, "structure_is_from": "the Materials Project"}, {"formula": "ScCo2", "space_group": "Fd-3m", "share_of_atoms": 0.322, "formation_energy_eV_per_atom": -0.275, "structure_is_from": "the Materials Project"}, {"formula": "ScCoSi", "space_group": "Pnma", "share_of_atoms": 0.198, "formation_energy_eV_per_atom": -0.785, "structure_is_from": "the Materials Project"}], "energy_above_that_mixture_meV_per_atom": 20}, "notes_on_the_results": {"notes": ["The relaxed crystal is itself among the listed phases, one from Alexandria."]}, "run_times": {"relaxation_and_ground_state": ["The learned potential PET-OMat, first guess at the structure, which DFT may not use (22 atoms): 8 s on 4 vCPUs (Intel Xeon).", "r²SCAN single point, 4 runs (22 atoms): from 12 s (5×5×5 k-mesh, light settings) to 25 s (108 k-points, spin-polarised, light settings) on 4 vCPUs (Intel Xeon), summing to 73 s.", "r²SCAN single point, 12 runs (spin-polarised): from 13 s (22 atoms, 5×5×5 k-mesh, light settings) to 2.9 min (88 atoms, 72 k-points) on 16 vCPUs, summing to 10 min.", "r²SCAN relaxation, 3 runs (spin-polarised): from 17 s (22 atoms, 5×5×5 k-mesh, 7 steps) to 4.2 min (88 atoms, 48 k-points, 6 steps) on 16 vCPUs (AMD EPYC), summing to 5.9 min.", "r²SCAN single point (44 atoms, 54 k-points, spin-polarised, light settings): 41 s on 16 vCPUs (Intel Xeon).", "r²SCAN single point with band energies (22 atoms, 7×7×7 k-mesh, bands at 47 k-points, spin-polarised): 27 s on 16 vCPUs (AMD EPYC).", "Together these used 4.6 vCPU-hours."]}}